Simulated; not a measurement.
{"formula": "HfAl4C4", "space_group": "P-3m1", "property": "phonon spectrum", "method": {"name": "harmonic phonons by finite displacements in r²SCAN", "program": "The DFT code for the forces and phonopy 4.13 for the interpolation, with our own scripts for the force constants and sums", "known_error": "In our tests on crystals that r²SCAN makes metals without moments, the entropy at 298 K was typically 2% from the measured one and at worst 13% too low (13 crystals), the highest optical frequency at Γ, without any longitudinal shift, typically 4% and at worst 14% (14), and the zone's boundary wasn't tested."}, "notes": ["The force constants are from frozen waves at 4 distinct wavevectors, on a superlattice that is at least 6 Å across. The softest waves were calculated again with more k-points.", "The electrons are smeared by 0.15 eV, which weakens any anomaly that comes from the Fermi surface.", "On a superlattice under 10 Å across the displacements may be off by 5% or more, since it has few of the long waves on which they rest.", "The sums over the modes are given whether or not the crystal survives to each temperature, and leave out anharmonicity, thermal expansion and the electrons' part.", "The k-points can move a metal's low modes far: in our tests a denser mesh raised one by half in one metal, and made a large imaginary one real in another.", "An instability that the Fermi surface causes between the calculated wavevectors could be missed, as could a weak one to a uniform strain.", "The Debye temperature is that of a Debye spectrum with the same mean frequency, and can lie far from the usual one, which rests on the sound waves.", "The dispersion's lines are in the reciprocal axes of the conventional cell, and run from Γ up to the wave that doubles the primitive cell. A point with * is interpolated, which is least sure for the lowest branches, and can make a real mode imaginary. On a superlattice under 10 Å across, a low mode with * can be off by half or more, as one was in our test of HfVGe.", "The values leave out spin–orbit coupling."], "caution": "Some of these results are doubtful; see the notes after them.", "values": {"has_imaginary_modes": false, "highest_frequency_cm-1": 871, "optical_frequencies_at_gamma_cm-1": [69, 69, 85, 85, 112, 112, 124, 149, 154, 154, 210, 210, 214, 214, 221, 268, 268, 275, 280, 280, 291, 291, 343, 360, 395, 413, 426, 426, 436, 436, 497, 510, 510, 535, 538, 538, 567, 593, 661, 732, 732, 732, 733, 733, 748, 748, 748, 748, 789, 827, 871], "frequencies_at_zone_boundary_cm-1": {"A": [29, 29, 51, 51, 53, 85, 96, 96, 107, 107, 155, 155, 185, 200, 206, 206, 216, 216, 268, 268, 280, 280, 280, 291, 291, 341, 365, 401, 401, 423, 423, 436, 436, 489, 502, 502, 538, 538, 544, 566, 575, 660, 729, 732, 732, 732, 732, 748, 748, 748, 748, 789, 827, 871], "M": [113, 120, 121, 132, 174, 187, 201, 206, 224, 239, 240, 265, 266, 273, 282, 286, 292, 333, 340, 361, 365, 365, 365, 380, 381, 452, 466, 468, 478, 478, 506, 510, 525, 527, 527, 533, 574, 574, 595, 625, 644, 677, 717, 719, 740, 740, 741, 747, 753, 753, 784, 786, 792, 792], "L": [113, 120, 121, 132, 174, 187, 201, 206, 225, 239, 239, 266, 266, 274, 281, 286, 292, 330, 346, 355, 365, 365, 368, 376, 384, 452, 468, 469, 474, 478, 507, 512, 519, 527, 532, 533, 573, 574, 595, 625, 644, 677, 717, 719, 740, 740, 741, 747, 753, 753, 784, 786, 792, 792]}, "dispersion_cm-1": {"(ζ, 0, 0)": {"ζ = 0": [0, 0, 0, 69, 69, 85, 85, 112, 112, 124, 149, 154, 154, 210, 210, 214, 214, 221, 268, 268, 275, 280, 280, 291, 291, 343, 360, 395, 413, 426, 426, 436, 436, 497, 509, 509, 535, 538, 538, 567, 593, 661, 732, 732, 732, 733, 733, 748, 748, 748, 748, 789, 827, 871], "ζ = 1/4*": [90, 100, 113, 132, 141, 149, 161, 173, 182, 188, 198, 210, 244, 246, 251, 270, 283, 293, 302, 317, 324, 327, 346, 361, 381, 396, 407, 434, 452, 457, 466, 480, 516, 516, 524, 525, 533, 547, 557, 578, 591, 614, 704, 731, 738, 739, 749, 749, 758, 767, 767, 774, 805, 826], "ζ = 1/2": [113, 120, 121, 132, 174, 187, 201, 206, 224, 239, 240, 265, 266, 273, 282, 286, 292, 333, 340, 361, 365, 365, 365, 380, 381, 452, 466, 468, 478, 478, 506, 510, 525, 527, 527, 533, 574, 574, 595, 625, 644, 677, 717, 719, 740, 740, 741, 747, 753, 753, 784, 786, 792, 792]}, "(ζ, ζ, 0)": {"ζ = 0": [0, 0, 0, 69, 69, 85, 85, 112, 112, 124, 149, 154, 154, 210, 210, 214, 214, 221, 268, 268, 275, 280, 280, 291, 291, 343, 360, 395, 413, 426, 426, 436, 436, 497, 509, 509, 535, 538, 538, 567, 593, 661, 732, 732, 732, 733, 733, 748, 748, 748, 748, 789, 827, 871], "ζ = 1/3*": [112, 112, 150, 165, 165, 182, 200, 236, 236, 258, 264, 264, 295, 298, 298, 342, 342, 344, 348, 354, 354, 387, 387, 419, 456, 456, 459, 484, 484, 490, 529, 529, 531, 534, 569, 569, 573, 573, 598, 598, 598, 617, 705, 705, 713, 713, 759, 760, 765, 765, 778, 778, 789, 789], "ζ = 1/2": [113, 120, 121, 132, 174, 187, 201, 206, 224, 239, 240, 265, 266, 273, 282, 286, 292, 333, 340, 361, 365, 365, 365, 380, 381, 452, 466, 468, 478, 478, 506, 510, 525, 527, 527, 533, 574, 574, 595, 625, 644, 677, 717, 719, 740, 740, 741, 747, 753, 753, 784, 786, 792, 792]}, "(0, 0, ζ)": {"ζ = 0": [0, 0, 0, 69, 69, 85, 85, 112, 112, 124, 149, 154, 154, 210, 210, 214, 214, 221, 268, 268, 275, 280, 280, 291, 291, 343, 360, 395, 413, 426, 426, 436, 436, 497, 509, 509, 535, 538, 538, 567, 593, 661, 732, 732, 732, 733, 733, 748, 748, 748, 748, 789, 827, 871], "ζ = 1/4*": [18, 18, 32, 60, 60, 91, 91, 105, 110, 110, 155, 155, 167, 208, 208, 213, 216, 216, 268, 268, 278, 280, 280, 291, 291, 342, 363, 396, 409, 425, 425, 436, 436, 493, 506, 506, 538, 538, 539, 566, 585, 660, 730, 732, 732, 733, 733, 748, 748, 748, 748, 789, 827, 871], "ζ = 1/2": [29, 29, 51, 51, 53, 85, 96, 96, 107, 107, 155, 155, 185, 200, 206, 206, 216, 216, 268, 268, 280, 280, 280, 291, 291, 341, 365, 401, 401, 423, 423, 436, 436, 489, 502, 502, 538, 538, 544, 566, 575, 660, 729, 732, 732, 732, 732, 748, 748, 748, 748, 789, 827, 871]}}, "density_of_states": {"bin_width_cm-1": 50, "percent_of_modes": [0, 2, 7, 7, 8, 9, 7, 8, 4, 8, 10, 6, 3, 1, 9, 12, 1, 0]}, "mean_frequency_cm-1": 446, "mean_frequency_by_element_cm-1": {"Hf": 143, "Al": 369, "C": 600}, "debye_temperature_of_the_mean_frequency_K": 857, "widest_gap_cm-1": 20, "branch_groups": [{"branches": 42, "range_cm-1": [0, 677], "kinetic_energy_percent": {"Al": 52, "C": 34, "Hf": 14}}, {"branches": 12, "range_cm-1": [697, 871], "kinetic_energy_percent": {"C": 82, "Al": 18}}], "zero_point_energy_meV_per_atom": 83.0, "vibrational_free_energy_meV_per_atom": {"50 K": 83, "100 K": 82, "200 K": 77, "298 K": 65, "600 K": -3, "1000 K": -147}, "vibrational_entropy_J_per_K_mol_atoms": {"50 K": 0.5, "100 K": 2.6, "200 K": 8.5, "298 K": 14.3, "600 K": 28.3, "1000 K": 40.2}, "isochoric_heat_capacity_J_per_K_mol_atoms": {"50 K": 1.4, "100 K": 5.2, "200 K": 12.3, "298 K": 16.9, "600 K": 22.3, "1000 K": 23.9}, "isochoric_specific_heat_at_298_K_J_per_g_K": 0.456, "mean_on_site_force_constant_N_per_m": {"Hf": 246, "Al": 258, "C": 273}, "rms_displacement_along_one_axis_at_298_K_Å": {"Hf": 0.053, "Al": 0.063, "C": 0.062}, "rms_displacement_along_one_axis_at_0_K_Å": {"Hf": 0.027, "Al": 0.045, "C": 0.051}, "rms_displacement_by_axis_at_298_K_Å": {"Hf": {"c": 0.054, "perpendicular to c": 0.053}, "Al": {"c": 0.061, "perpendicular to c": 0.064}, "C": {"c": 0.061, "perpendicular to c": 0.062}}}, "structure": {"cell": {"a": 3.326, "c": 21.925}, "sites": [["Hf", "2d", "1/3", "2/3", 0.0608], ["Al", "2c", 0, 0, 0.165], ["Al", "2c", 0, 0, 0.3514], ["Al", "2d", "1/3", "2/3", 0.5454], ["Al", "2d", "1/3", "2/3", 0.7321], ["C", "1a", 0, 0, 0], ["C", "1b", 0, 0, 0.5], ["C", "2c", 0, 0, 0.2531], ["C", "2d", "1/3", "2/3", 0.6328], ["C", "2d", "1/3", "2/3", 0.8768]], "relaxed_in": "r²SCAN", "starting_structure": "a calculated one from the Materials Cloud three-dimensional crystals database, as copied in the data set Massive Atomic Diversity"}, "ground_state": {"method": "r²SCAN", "program": "dft", "energy_above_hull_meV_per_atom": 12, "magnetic_order": "none"}, "notes_on_the_results": {"notes": ["The zone's boundary is listed only where a wave doubles the cell. The softest mode there has 77% of its kinetic energy on Hf and 14% on Al, and moves the atoms mostly perpendicular to c.", "It's calculated as a metal, without LO–TO splitting, so if the real crystal has a gap, the top of each band of modes may be too low."]}, "run_times": {"this_property": ["r²SCAN single point (18 atoms, 288 k-points): 8 s on 4 vCPUs (AMD EPYC).", "r²SCAN single point, 77 runs: from 14 s (18 atoms, 288 k-points) to 3.3 min (36 atoms, 324 k-points) on 16 vCPUs, summing to 68 min.", "phonopy, phonon spectrum and thermal properties from given force constants (18 atoms): 3 s on 4 vCPUs (AMD EPYC).", "phonopy, phonon density of states from given force constants (18 atoms): 2 s on 4 vCPUs (AMD EPYC).", "phonopy, phonon dispersion from given force constants (18 atoms): 2 s on 4 vCPUs (AMD EPYC).", "Together these used 18 vCPU-hours."]}}